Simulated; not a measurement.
{"formula": "BaSr2In6O12", "space_group": "P-6", "property": "orbital make-up of the electronic states", "method": {"name": "r²SCAN, with Löwdin's projections of the states", "program": "our DFT code", "known_error": "In our tests on 61 crystals, our DFT code and VASP agreed within 0.05 eV on a centre and 1 point on a share nine times in ten, but another choice of orbitals often changes a share by 10 to 60% of itself, and typically moves a centre by 0.1 eV, or by 0.3 for an early metal's d and 0.7 for a metal's p."}, "notes": ["Our DFT code projects the states on free atoms' orbitals, made orthogonal by Löwdin's method, and our own script averages over energy, so counts and shares are approximate.", "A shell's centre is the mean energy of the middle 80% of its filled states, over all its element's atoms, and its marks are the means around their 10% and 90% points. Its count includes its share of the bonds, so a formally empty shell has one too.", "What a shell has below the lowest energy that is counted, as in the 2s bands of N, O and F, is left out, so its count can be short.", "Energies are from the valence-band top, and states are counted down to −12 eV, or −17 for Ba 5p and In 5s. A shell may have gaps between its marks, so its centre is a mean and needn't be a level. Weight in a distant band can pull a mark far out, and the centre too.", "The shares of the highest filled and the lowest empty state are means over any states that are degenerate with them. Those within 0.3 eV can differ, since a flatter band nearby can outweigh that state.", "The empty d shells of Ba and Sr are projected on for the shares, and not for the counts.", "The d shells of Ba and Sr are wide enough to take in part of the neighbours' states, so their weight in the filled states can be too high.", "These states are calculated without spin–orbit coupling, which would split Ba 5p and In 5p.", "The remaining notes are on the crystal's structure and ground state.", "The gap in r²SCAN is typically 20 to 30% too narrow, by our tests."], "caution": "Some of these results are doubtful; see the notes after them.", "values": {"filled_shells": {"Ba 5p": {"electrons_per_atom": 5.9, "centre_eV": -11.13, "lower_mark_eV": -12.4, "upper_mark_eV": -10.4}, "In 5s": {"electrons_per_atom": 0.6, "centre_eV": -4.26, "lower_mark_eV": -4.8, "upper_mark_eV": -3.0}, "In 5p": {"electrons_per_atom": 0.8, "centre_eV": -2.42, "lower_mark_eV": -3.8, "upper_mark_eV": -1.2}, "O 2p": {"electrons_per_atom": 5.0, "centre_eV": -1.48, "lower_mark_eV": -3.8, "upper_mark_eV": -0.2}}, "shares_within_0.3_eV_of_the_valence_band_top_percent": {"O 2p": 93, "Sr 4d": 2, "the rest": 4}, "shares_within_0.3_eV_of_the_conduction_band_bottom_percent": {"In 5s": 32, "O 2p": 12, "In 5p": 3, "the rest": 52}, "shares_of_the_highest_filled_state_percent": {"O 2p": 94, "Sr 4d": 1, "the rest": 5}, "shares_of_the_lowest_empty_state_percent": {"In 5s": 33, "O 2p": 8, "In 5p": 2, "the rest": 57}}, "structure": {"cell": {"a": 9.996, "c": 3.313}, "sites": [["Ba", "1a", 0, 0, 0], ["Sr", "1c", "1/3", "2/3", 0], ["Sr", "1f", "2/3", "1/3", 0.5], ["In", "3j", 0.0016, 0.3506, 0], ["In", "3k", 0.3494, 0.3487, 0.5], ["O", "3j", 0.115, 0.8035, 0], ["O", "3j", 0.5223, 0.3969, 0], ["O", "3k", 0.1215, 0.52, 0.5], ["O", "3k", 0.2873, 0.104, 0.5]], "relaxed_in": "r²SCAN", "starting_structure": "a calculated one from the Materials Project"}, "ground_state": {"method": "r²SCAN", "program": "our DFT code", "energy_above_hull_meV_per_atom": 18, "magnetic_order": "none"}, "notes_on_the_results": {"notes": ["The highest energy at which Ba 5p holds most of the states is −10.33 eV, and the next band begins 5.20 eV above that.", "The rest of the states lies in shells that aren't named, such as most elements' outer s, or in no orbital, as between the atoms. At the conduction-band bottom it is so large that the named shells are a poor description. Most metals' empty p shells aren't projected on, so their neighbours' counts and shares take in part of that weight.", "The remaining notes are on the crystal's structure and ground state.", "The crystal's relaxation began in space group P3 with 21 atoms in the primitive cell, and ended within 0.03 Å of the higher symmetry of space group P-6."]}, "run_times": {"this_property": ["Our DFT code, r²SCAN single point with density of states, 2 runs (21 atoms, 72 k-points, 833-point k-mesh for the density of states): 70 to 78 s each on 16 vCPUs (AMD EPYC).", "Of these, the runs added for the analysis of the shells (methods run: r²SCAN) used 21 vCPU-minutes.", "Of these, the runs added for the analysis of the band edges (methods run: r²SCAN) used 19 vCPU-minutes.", "A calculation may also rest on runs that weren't added for it."]}}